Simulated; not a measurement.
{"formula": "La2IrGe", "space_group": "P2_1/m", "property": "relaxed structure and formation energy", "method": {"name": "r²SCAN", "program": "dft", "known_error": "On alloys and other crystals with few anions or none in our tests, it missed measured formation enthalpies by 0.05 eV per atom and volumes by 1.5% on average. Its competing phases and elements may have used any of our builds. Put on one zero, their energies agreed within 0.13 meV per atom in nine of ten, but about one magnetic run in fifty ended in another state."}, "notes": ["A learned potential took the relaxation's first steps, and DFT finished it. No distortion of lower symmetry was looked for, except any that an order of spins or orbitals brings, so the crystal may be unstable against one.", "The values with spin–orbit coupling rest on a further run, with no atom moved. All the others leave it out.", "The hull is built from a list of measured and predicted phases of these elements, in the same method. Most of those were relaxed by a learned potential and then loosely by DFT, which in a few left the potential's cell as it was.", "In our tests the cohesive energies of 22 transition metals missed by 0.4 eV per atom on average, and a compound carries its elements' errors in proportion.", "The states at the Fermi level are averaged over about 0.1 eV.", "A label such as La1 counts that element's sites, in the structure's order.", "The formation energy is relative to double hcp La, fcc Ir and diamond Ge.", "Our list of phases has no other structure of this formula, so none was compared."], "structure": {"cell": {"a": 6.096, "b": 4.246, "c": 8.558, "beta": 110.59}, "sites": [["La", "2e", 0.1838, 0.25, 0.4083], ["La", "2e", 0.7229, 0.25, 0.9479], ["Ir", "2e", 0.1354, 0.25, 0.7895], ["Ge", "2e", 0.6415, 0.25, 0.2926]], "relaxed_in": "r²SCAN", "before_relaxation": {"source": "a calculated one from the Alexandria database", "space_group": "P2_1/m", "cell": {"a": 6.1, "b": 4.248, "c": 8.556, "beta": 110.1}, "sites": [["La", "2e", 0.1844, 0.25, 0.4088], ["La", "2e", 0.723, 0.25, 0.947], ["Ir", "2e", 0.1346, 0.25, 0.7899], ["Ge", "2e", 0.6403, 0.25, 0.2932]]}}, "values": {"formation_energy_eV_per_atom": -0.851, "energy_above_hull_meV_per_atom": 61, "cohesive_energy_eV_per_atom": 5.57, "band_gap_eV": 0.0, "states_at_fermi_level_per_eV_per_atom": 0.8, "unenhanced_sommerfeld_coefficient_mJ_per_K2_per_mol_of_atoms": 1.87, "density_g_per_cm3": 8.69, "volume_Å3_per_atom": 25.92, "magnetic_order": "none", "formation_energy_with_spin_orbit_eV_per_atom": -0.842, "band_gap_with_spin_orbit_eV": 0.0, "states_at_fermi_level_with_spin_orbit_per_eV_per_atom": 0.78, "dimensions_of_bonding": 3, "is_polar": false, "nearest_neighbours_Å": {"Ir–Ge": 2.74, "La–Ir": 2.97}, "neighbours": {"La1": "3 Ir (2 at 2.97 and 1 at 3.38 Å), 4 Ge (1 at 3.10, 2 at 3.21 and 1 at 3.27 Å) and 5 La (2 at 3.80, 2 at 3.92 and 1 at 3.95 Å)", "La2": "4 Ir (2 at 2.99, 1 at 3.25 and 1 at 3.35 Å), 3 Ge (1 at 3.16 and 2 at 3.23 Å) and 7 La at 3.79 to 3.95 Å", "Ir": "2 Ge at 2.74 Å and 7 La at 2.97 to 3.38 Å", "Ge": "2 Ir at 2.74 Å (101° apart) and 7 La at 3.10 to 3.27 Å"}, "lowest_mixture_of_other_formulas": [{"formula": "La3IrGe2", "space_group": "Pnma", "share_of_atoms": 0.75, "formation_energy_eV_per_atom": -0.948, "structure_is_from": "Alexandria"}, {"formula": "LaIr", "space_group": "P6_3/mmc", "share_of_atoms": 0.25, "formation_energy_eV_per_atom": -0.8, "structure_is_from": "Alexandria"}], "energy_above_that_mixture_meV_per_atom": 61}, "notes_on_the_results": {"notes": ["The relaxed crystal is itself among the listed phases, one from Alexandria.", "No lower state came from starting with parallel or opposed spins."]}, "run_times": {"relaxation_and_ground_state": ["The learned potential PET-MAD, first guess at the structure, which DFT may not use (8 atoms): 9 s on 4 vCPUs (AMD EPYC).", "r²SCAN single point, 18 runs: from 8 s (8 atoms, 144 k-points, light settings) to 74 s (16 atoms, 72 k-points, spin-polarised, light settings) on 4 vCPUs, summing to 9.6 min.", "r²SCAN single point (16 atoms, 84 k-points, spin-polarised, light settings): 15 s on 16 vCPUs (AMD EPYC).", "r²SCAN relaxation (8 atoms, 200 k-points, 7 steps): 52 s on 4 vCPUs (Intel Xeon 6975P-C).", "r²SCAN single point with band energies (8 atoms, 240 k-points, bands at 306 k-points): 33 s on 4 vCPUs (AMD EPYC 9R45).", "r²SCAN single point with density of states (8 atoms, 96 k-points, 768-point k-mesh for the density of states): 34 s on 4 vCPUs (Intel Xeon 6975P-C).", "r²SCAN+SOC single point with density of states (8 atoms, 96 k-points, 768-point k-mesh for the density of states): 51 s on 16 vCPUs (Intel Xeon).", "Together these used 65 vCPU-minutes."]}}